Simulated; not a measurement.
{"formula": "Cu2ZnSiS4", "space_group": "Pmn2_1", "property": "point defect", "of": {"defect": "Cu vacancy"}, "method": {"name": "DD-RSH-CAM supercell at one k-point, with the atoms held where r²SCAN left them after a search in PBEsol, and corrected for its size", "program": "VASP 6.6.1, with our DFT code for the band gap and the permittivities, and pydefect 0.10.1 for the correction", "known_error": "This sort of defect wasn't checked systematically, but donors' levels deeper than 0.1 eV were 0.4 eV from measured ones on average, and anion vacancies' 0.2 eV."}, "notes": ["Charges from +1 to −1 were calculated, in a supercell of 64 atoms whose images lie 11.5 Å apart. There, at one mean-value k-point, away from Γ, VASP relaxed six defect structures with PBEsol, and then, with r²SCAN, the best at each charge that the defect held. A relaxation stops, often at its first step in the second functional, once it is predicted to gain under 4 meV more in the first or 8 meV in the second, and that gain is counted. One that runs out of steps may have up to 50 meV left. The size correction (after Kumagai and Oba) uses a static permittivity of 8.2 to 9.2 by axis.", "A shallow level's depth isn't the hybrid's own, since the model takes its mass and permittivity from the study in r²SCAN.", "The remaining notes are on the crystal's structure and ground state.", "r²SCAN puts Cu's and Ag's filled d levels too high, so such a compound's gap is typically 0.6 to 1.1 eV too narrow, and can close."], "caution": "Some of these results are doubtful; see the notes after them.", "structure": {"cell": {"a": 7.311, "b": 6.41, "c": 6.116}, "sites": [["Cu", "4b", 0.248, 0.1717, 0], ["Zn", "2a", 0, 0.3483, 0.4908], ["Si", "2a", 0, 0.6702, 0.9897], ["S", "2a", 0, 0.3553, 0.8738], ["S", "2a", 0, 0.6804, 0.3405], ["S", "4b", 0.2371, 0.8341, 0.8712]], "relaxed_in": "r²SCAN", "starting_structure": "a measured one from the Crystallography Open Database"}, "values": {"host_band_gap_eV": 3.3, "stable_charges": [0, -1], "transition_levels": [{"charges": "0/-1", "above_valence_band_eV": 0.16, "below_conduction_band_eV": 3.14, "kind": "shallow acceptor"}]}, "ground_state": {"method": "r²SCAN", "program": "our DFT code", "energy_above_hull_meV_per_atom": 0, "magnetic_order": "none"}, "notes_on_the_results": {"notes": ["VASP then ran DD-RSH-CAM on two of the defect's structures and on the perfect cell, with the atoms held. Those are the states that were stable in r²SCAN or might become so, and the hybrid hasn't tested any other charge. The valence-band top is the perfect cell's highest level, moved by r²SCAN's step from its k-point to the true top, and the gap of 3.3 eV is DD-RSH-CAM's by our DFT code. DD-RSH-CAM's share of exact exchange falls from 100% at short range to 15% at long range, which is the inverse of the crystal's electronic permittivity, and is half way between at 0.4 Å. In our tests DD-RSH-CAM gives Cu₂O its measured gap, but makes those of CuCl, CuBr and CuI 0.5 to 0.8 eV too wide.", "As the Fermi level rises through the gap, the defect's charge goes from 0 to −1. (0/−1) is shallow: no deeper state of its hole was found, and a hydrogen-like model with a calculated band mass of 0.88 free-electron masses binds it by roughly 0.16 eV. No positive state was found to be stable in the gap.", "Counting from the valence-band top, the study from r²SCAN's energies, in HSE06's gap of 2.7 eV, has (0/−1) shallow, about 0.16 eV from the valence-band top by a hydrogen-like model.", "At a charge of −1, its 4 nearest S (at first 2.27 to 2.30 Å away) move about 0.05 Å inwards.", "In DD-RSH-CAM some of the charge is in a band at a charge of 0, so that state is left out.", "These further numbers aren't settled. A state at a charge of 0 isn't counted, since some of the charge is in a band. If it is counted, then by DD-RSH-CAM's own states, at 0 and −1, (0/−1) lies 0.32 eV above the valence-band top. The energy of so spread a hole depends on the cell. At its one k-point, the perfect crystal's highest filled level lies 0.14 eV below the valence-band top, and the hole gains up to 0.26 eV by exchange with itself.", "Another form of this crystal is 2 meV per atom lower, so this one may be unstable to a distortion that this supercell can't hold."]}, "run_times": {"this_property": ["Our DFT code, r²SCAN DFPT permittivity and Born charges with their ground state (16 atoms, 54 k-points, 54-point k-mesh for the density and further k-points of its own for the field's response): 36 s on 16 vCPUs (AMD EPYC).", "Our DFT code, RPA@r²SCAN dielectric matrix at one q-point with its ground state (16 atoms, 2 k-points, 1,196 empty bands, 150 eV screening cutoff): 24 s on 16 vCPUs (AMD EPYC).", "Our DFT code, DD-RSH-CAM single point (16 atoms, 36 k-points): 79 s on 16 vCPUs (AMD EPYC).", "Our DFT code, DD-RSH-CAM's screened stand-in single point with band energies (16 atoms, 36 k-points, bands at 1 k-point): 86 s on 16 vCPUs (AMD EPYC).", "Our DFT code, r²SCAN single point (16 atoms, 36 k-points): 14 s on 4 vCPUs (AMD EPYC).", "Our DFT code, HSE06 single point with band energies (16 atoms, 36 k-points, bands at 1 k-point): 91 s on 16 vCPUs (AMD EPYC).", "Our DFT code, r²SCAN single point with band energies (16 atoms, 64 k-points, bands at 4 k-points): 20 s on 4 vCPUs (AMD EPYC).", "Our DFT code, r²SCAN DFPT Γ-point phonons, permittivity and Born charges with their ground state (16 atoms, 54 k-points, 54-point k-mesh for the density and further k-points of its own for the field's response): 68 s on 16 vCPUs (AMD EPYC).", "pydefect, finite-size charge corrections, 6 runs: 2 to 4 s each on 4 vCPUs (AMD EPYC), summing to 14 s.", "Its runs, timed or not, include those on the perfect crystal, and the semilocal search for the defect's structures."]}}